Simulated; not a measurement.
{"fragment": "CO", "formula": "CO", "covered_by": "Pt*, 20 in the cell, or 12.7 a nm²", "face": "PtSi(011)", "about": "Part of a network of reactions for the thermal atomic layer deposition of PtSi on itself. The slab was cut from the crystal at rev-vdW-DF2's lattice (a = 5.657, b = 3.626, c = 5.967 Å), and is 8.2 Å thick, with its lowest 50% of atoms held and Si outermost. In rev-vdW-DF2 it had the lowest surface energy of 37 endings of 9 low-index faces that aren't polar, each in its smallest cell, at chemical potentials midway between those of the film's equilibria with its two neighbouring solids. In rev-vdW-DF2's tests of this slab with Cl, CO and an adatom, a finer k-mesh than the energies' moved an energy of adsorption by up to 0.02 eV (1.4%), and more held layers by 0.11 eV (9.7%), where the percentages are of those energies' mean size.", "method": "Plane-wave PAW DFT in our DFT code. rev-vdW-DF2 made the structures and vibrations, from starts that learned potentials proposed, and r²SCAN+rVV10, optB88-vdW and RPBE are single points on those structures. optB88-vdW is close kin to rev-vdW-DF2, so their agreement shows little. RPBE has no dispersion, so it binds large fragments too weakly, to the slab and to each other. A star marks what is adsorbed. Energies are electronic, with no zero-point energy unless they say so. PET-MAD ran with D3 dispersion. The slab is Pt48Si48, with its lowest 48 atoms held, in a cell of 1.58 nm² by 25 Å, with a dipole correction. Its k-mesh is 2×2 shifted for structures and 2×2 shifted for energies, which are extrapolated from a Gaussian smearing of 0.2 eV. Each energy had a search for lower electronic states. rev-vdW-DF2's also tested for a magnet, and the other methods have spin only where it found one. In a bond or a structure the slab's atoms are marked (s) and the layer's (l), and z is from the slab's highest atom under the layer alone. Atoms count as bonded within 1.22 times the sum of their covalent radii plus 0.1 Å, and hollows of different stacking aren't told apart. Wavenumbers are with the slab held still, so by the reduced mass the stretch of a bond to one of its atoms is too low, by up to about half where that atom is much the lighter. The layer is held still too, so the stretch of a heavy atom's bond to one of its light atoms can be several times too low. The layer serves as the surface. Its atoms stay near their places in the lowest arrangement found in which all touch the slab, and none of the slab's moves by over about 1.8 Å. Each energy is taken against that layer alone. Whatever the equation names is added to the whole layer. Whether such a layer would form, or last at a process's temperature, isn't tested here.", "the_layer_alone_in_rev-vdW-DF2": {"copies_by_their_bonds": {"Pt to 1 Pt and 2 Si": 8, "Pt to 2 Pt and 2 Si": 4, "Pt to 1 Pt and 1 Si": 4, "Pt to 3 Pt and 2 Si": 4}, "contacts_of_bonding_length_between_copies": {"Pt–Pt": 40}, "it_rebuilds_the_face": "It moves atoms of the slab by up to about 1.8 Å."}, "known_errors": ["Against 9 binding energies of H, O and small molecules on Ru, Rh and Ir, derived from measurements, the mean absolute error was 0.33 eV (29% of the mean size) in rev-vdW-DF2, 0.49 (43%) in r²SCAN+rVV10, 0.33 (29%) in optB88-vdW and 0.29 (25%) in RPBE. In rev-vdW-DF2, all of them were too strong. RPBE's error is mostly that of NH₃ and two alkanes, which it binds too weakly or not at all. In rev-vdW-DF2, 7 differences between them of over 0.2 eV (0.61 on average) were 25% off, and 100% had the right sign. So rev-vdW-DF2 missed our pass mark (0.2 eV and 25%, with differences under 50% off and 85% right in sign). Trends between faces are barely tested. No measured case had a halogen, a precursor or a large ligand, or was on Mo or a compound.", "That check is of clean faces. Among spectators only two values were checked, water's binding among O on Ru and CO's barrier to burning among O on Rh (with 0.44 of a layer, against the measured 0.5), and the mean absolute error was 0.18 eV (20% of the mean size) in rev-vdW-DF2, 0.33 (37%) in r²SCAN+rVV10, 0.18 (21%) in optB88-vdW and 0.27 (30%) in RPBE. These are too few for a pass.", "A lower arrangement may exist. A fragment that is no step's reactant has seldom had such a start.", "Of 161 random states and tops on covered faces, a search twice as long from another seed found one lower by over 0.1 eV for 29 (18%), by 1.12 eV at most, and only a higher one for 25. It found one for 1 of the 2 that had none.", "In 14 random cases with no spin in the narrower cells, VASP's r²SCAN+rVV10 gave the saddles' heights over their two ends within 0.008 eV of this program's on average (1.0% of their mean size), and 0.04 eV at worst."], "search": "The learned potential PET-MAD relaxed 40 starts, and then 16 changes to the lowest. Another learned potential relaxed the lowest again, with more starts. DFT relaxed 5 of the proposed structures.", "reaction": "CO(g) → CO*", "its_energy_eV": {"covered": {"rev-vdW-DF2": -1.89, "r²SCAN+rVV10": -2.08, "optB88-vdW": -1.8, "RPBE": -1.48, "range": "0.60 eV, 33% of their mean size (0.28 eV without RPBE)", "signs": "agree"}, "clean": {"rev-vdW-DF2": -0.64, "r²SCAN+rVV10": -0.78, "optB88-vdW": -0.61, "RPBE": -0.34}}, "rise_from_the_clean_face_eV": {"rev-vdW-DF2": -1.25, "r²SCAN+rVV10": -1.3, "optB88-vdW": -1.19, "RPBE": -1.13, "range": "0.17 eV, 14% of their mean size (0.11 eV without RPBE)", "signs": "agree"}, "in_rev-vdW-DF2": {"bonded": "C to 2 Pt", "bonded_on_the_clean_face": "C to 1 Si", "bonds_to_the_slab_Å": {"C1–Pt(l)": [1.98, 2.08]}, "own_bonds_Å": {"C1–O2": 1.17}, "bader_charge_e": -0.15, "bader_charges_e": {"C1": 0.9, "O2": -1.05}, "work_function_eV": {"the_layer_alone": 5.52, "with_it": 5.65}, "wavenumbers_cm-1": "48 192 364 380 439 1851", "structure_Å": "C1 0.00 0.00 2.10; O2 0.37 0.26 3.19; Pt(l) -1.44 0.87 0.89; Pt(l) 0.35 -1.36 0.70"}, "doubts": ["Some of these results are doubtful; see the notes after them."], "notes_on_the_results": {"doubts": ["CO* moves distant atoms of the slab or the layer by up to 0.98 Å, so its energy may include a change of the face itself.", "In rev-vdW-DF2 2 of 5 starts of CO* didn't stay as they were. The lowest of those moved an atom of the surface by 2.1 Å, 1.29 eV below the given state, which may be short-lived.", "The layer itself may not last. In rev-vdW-DF2 a structure of it in which one of the slab's atoms left its site lay 0.66 eV lower, and was set aside."]}, "run_times": ["a search for a fragment's layers with the learned potential PET-MAD (128 atoms): 9,086 s on 16 vCPUs (AMD EPYC).", "anneals by molecular dynamics, and relaxations with a learned potential, and not DFT (116 atoms): 107 s on one shared H100.", "relaxations with a learned potential, and not DFT, 2 runs (116 to 118 atoms): 4 to 8 s each on one shared H100.", "rev-vdW-DF2 relaxation of a slab in our DFT code, 9 runs (116 to 118 atoms): 196 to 908 s each on 16 vCPUs (AMD EPYC, Intel Xeon).", "rev-vdW-DF2 single point on a slab in our DFT code, with a search for lower electronic states, 5 runs (116 to 118 atoms): 47 to 553 s each on 16 vCPUs (AMD EPYC, Intel Xeon).", "a search for a fragment's poses with the learned potential PET-MAD (118 atoms): 509 s on 16 vCPUs (AMD EPYC).", "r²SCAN+rVV10 single point on a slab in our DFT code, with a search for lower electronic states, 3 runs (116 to 118 atoms): 185 to 282 s each on 16 vCPUs (AMD EPYC).", "optB88-vdW single point on a slab in our DFT code, with a search for lower electronic states, 3 runs (116 to 118 atoms): 47 to 67 s each on 16 vCPUs (AMD EPYC).", "RPBE single point on a slab in our DFT code, with a search for lower electronic states, 3 runs (116 to 118 atoms): 34 to 103 s each on 16 vCPUs (AMD EPYC, Intel Xeon).", "rev-vdW-DF2 force constants of an adsorbate by finite differences in our DFT code (118 atoms): 381 s on 16 vCPUs (AMD EPYC)."]}